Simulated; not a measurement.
{"formula": "HfCr5P3", "space_group": "P2_1/m", "property": "relaxed structure and formation energy", "method": {"name": "r²SCAN", "program": "dft", "known_error": "On magnetic metals in our tests, it missed measured formation enthalpies by 0.08 eV per atom and volumes by 2% on average. Its competing phases and elements may have used any of our builds. Put on one zero, their energies agreed within 0.13 meV per atom in nine of ten, but about one magnetic run in fifty ended in another state."}, "notes": ["A learned potential took the relaxation's first steps, and DFT finished it. No distortion of lower symmetry was looked for, except any that an order of spins or orbitals brings, so the crystal may be unstable against one.", "The values with spin–orbit coupling rest on a further run, with no atom moved and the spins started along c. All the others leave it out.", "The hull is built from a list of measured and predicted phases of these elements, in the same method. Most of those were relaxed by a learned potential and then loosely by DFT, which in a few left the potential's cell as it was.", "In our tests the cohesive energies of 22 transition metals missed by 0.4 eV per atom on average, and a compound carries its elements' errors in proportion.", "The states at the Fermi level are averaged over about 0.1 eV.", "A label such as Cr1 counts that element's sites, in the structure's order.", "Our list of phases has no other structure of this formula, so none was compared.", "r²SCAN puts the magnetic metals Cr, Fe and Co too low in energy beside many of their compounds, so one that has been made can seem unstable, most of all where that element is among its competing phases. In our tests, the formation energies of CoSb, Co₂P, Zr₂Co, HfCo₂, FeGe, FeSi and Cr₃Si lay about 0.1 to 0.2 eV per atom above measured ones, but those of Pt's alloys with Cr or Fe (CrPt₃, FePt, FePt₃ and Fe₃Pt) lay about as far below.", "r²SCAN can give a metal moments that are too large, or that the real one lacks, and can choose the wrong order.", "r²SCAN's large moments on Cr made several metals' volumes over 5% too large in our tests."], "caution": "Some of these results are doubtful; see the notes after them.", "structure": {"cell": {"a": 7.163, "b": 3.618, "c": 9.405, "beta": 100.79}, "sites": [["Hf", "2e", 0.1931, 0.25, 0.2783], ["Cr", "2e", 0.0824, 0.25, 0.5836], ["Cr", "2e", 0.3753, 0.25, 0.0053], ["Cr", "2e", 0.4584, 0.25, 0.5812], ["Cr", "2e", 0.6863, 0.25, 0.2273], ["Cr", "2e", 0.8724, 0.25, 0.9943], ["P", "2e", 0.0893, 0.25, 0.8318], ["P", "2e", 0.5731, 0.25, 0.8279], ["P", "2e", 0.7499, 0.25, 0.4963]], "relaxed_in": "r²SCAN", "before_relaxation": {"source": "a guess, made by putting other elements into another crystal's structure, and relaxing or resizing it with learned potentials", "space_group": "P2_1/m", "cell": {"a": 6.824, "b": 3.645, "c": 9.554, "beta": 100.54}, "sites": [["Hf", "2e", 0.194, 0.25, 0.2771], ["Cr", "2e", 0.0902, 0.25, 0.5893], ["Cr", "2e", 0.3647, 0.25, 0.0051], ["Cr", "2e", 0.4571, 0.25, 0.5927], ["Cr", "2e", 0.684, 0.25, 0.224], ["Cr", "2e", 0.8918, 0.25, 0.9996], ["P", "2e", 0.0892, 0.25, 0.8267], ["P", "2e", 0.5792, 0.25, 0.836], ["P", "2e", 0.7491, 0.25, 0.4982]]}}, "values": {"formation_energy_eV_per_atom": -0.57, "energy_above_hull_meV_per_atom": 20, "cohesive_energy_eV_per_atom": 4.34, "band_gap_eV": 0.0, "states_at_fermi_level_per_eV_per_atom": 0.6, "unenhanced_sommerfeld_coefficient_mJ_per_K2_per_mol_of_atoms": 1.41, "density_g_per_cm3": 7.37, "volume_Å3_per_atom": 13.3, "magnetic_order": "antiferromagnetic", "kind_of_order_is_decided_in_this_method": false, "net_moment_μB_per_formula_unit": 0.0, "formation_energy_with_spin_orbit_eV_per_atom": -0.569, "band_gap_with_spin_orbit_eV": 0.0, "states_at_fermi_level_with_spin_orbit_per_eV_per_atom": 0.6, "dimensions_of_bonding": 3, "is_polar": false, "nearest_neighbours_Å": {"Cr–P": 2.31, "Hf–P": 2.76}, "neighbours": {"Hf": "6 P (2 at 2.76, 2 at 2.77 and 2 at 2.78 Å), 10 Cr at 3.09 to 3.18 Å and 2 Hf at 3.62 Å [HfP₆ trigonal prism; 2 more Cr at 3.57 to 3.65 Å]", "Cr1 and Cr3": "4 P at 2.31 to 2.37 Å, 5 Cr at 2.51 to 2.88 Å and 3 Hf at 3.11 to 3.16 Å [CrP₄ tetrahedron, angles 99 to 116°]", "Cr2": "4 P (1 at 2.37 and 3 at 2.38 Å), 7 Cr at 2.53 to 2.81 Å and 1 Hf at 3.09 Å [CrP₄ tetrahedron, angles 94 to 118°]", "Cr4": "5 P (1 at 2.49, 2 at 2.55 and 2 at 2.58 Å) and 8 Cr at 2.75 to 2.88 Å", "Cr5": "4 P (1 at 2.37, 1 at 2.41 and 2 at 2.42 Å), 5 Cr (2 at 2.53, 2 at 2.56 and 1 at 2.77 Å) and 3 Hf (2 at 3.10 and 1 at 3.18 Å) [CrP₄ tetrahedron, angles 97 to 115°]", "P1 and P2": "7 Cr at 2.31 to 2.58 Å and 2 Hf at 2.77 to 2.78 Å", "P3": "7 Cr (6 at 2.37 and 1 at 2.49 Å) and 2 Hf at 2.76 Å"}, "lowest_mixture_of_other_formulas": [{"formula": "Cr2P", "space_group": "P-62m", "share_of_atoms": 0.667, "formation_energy_eV_per_atom": -0.406, "structure_is_from": "the Materials Project"}, {"formula": "HfP", "space_group": "P6_3/mmc", "share_of_atoms": 0.222, "formation_energy_eV_per_atom": -1.437, "structure_is_from": "the Materials Project"}, {"formula": "Cr", "share_of_atoms": 0.111}], "energy_above_that_mixture_meV_per_atom": 20}, "notes_on_the_results": {"notes": ["Through its 6 P, Hf shares faces with 2 Hf, edges with 12 Cr, and corners with 18 Cr. Through their 4 P, Cr1, Cr3 and Cr5 each share edges with 3 Hf and 5 Cr, and corners with 2 Hf and 14 Cr (Cr–P–Cr 97 to 144°). Through its 4 P, Cr2 shares edges with 1 Hf and 7 Cr, and corners with 6 Hf and 10 Cr (Cr–P–Cr 97 to 133°). Through its 5 P, Cr4 shares edges with 2 Hf and 10 Cr, and corners with 6 Hf and 10 Cr (Cr–P–Cr 109 to 133°).", "The formation energy is relative to hcp Hf, antiferromagnetic bcc Cr and black P (measured enthalpies usually start from red P or else from white P, which lies higher).", "The magnetic order is undecided, since the lowest states are too close to rank with confidence."]}, "run_times": {"relaxation_and_ground_state": ["The learned potential PET-OMat, first guess at the structure, which DFT may not use (18 atoms): 9 s on 4 vCPUs (Intel Xeon).", "r²SCAN single point, with its SCF unconverged (18 atoms, 48 k-points, spin-polarised): 3.5 min on 4 vCPUs (AMD EPYC).", "r²SCAN single point, 4 runs (18 atoms, spin-polarised): from 1.8 min (48 k-points) to 4.6 min (140 k-points, light settings) on 16 vCPUs (AMD EPYC), summing to 15 min.", "r²SCAN relaxation, 11 runs (18 atoms, spin-polarised): from 42 s (168 k-points, 8 steps) to 99 s (140 k-points, 9 steps) on 16 vCPUs (AMD EPYC), summing to 13 min.", "r²SCAN single point, 96 runs: from 7 s (18 atoms, 140 k-points, light settings) to 94 s (18 atoms, 360 k-points, spin-polarised) on 16 vCPUs, summing to 45 min.", "r²SCAN single point with band energies (18 atoms, 360 k-points, bands at 274 k-points, spin-polarised): 2.0 min on 16 vCPUs (AMD EPYC).", "r²SCAN single point with density of states (18 atoms, 72 k-points, 576-point k-mesh for the density of states, spin-polarised): 48 s on 16 vCPUs (AMD EPYC).", "r²SCAN+SOC single point with density of states (18 atoms, 72 k-points, 576-point k-mesh for the density of states): 10 min on 16 vCPUs (Intel Xeon).", "Together these used 23 vCPU-hours."]}}